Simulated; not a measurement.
{"formula": "SrNi2B2N", "space_group": "I4/mmm", "property": "relaxed structure and formation energy", "method": {"name": "r²SCAN", "program": "dft", "known_error": "On alloys and other crystals with few anions or none in our tests, it missed measured formation enthalpies by 0.05 eV per atom and volumes by 1.5% on average. Its competing phases and elements may have used any of our builds. Put on one zero, their energies agreed within 0.13 meV per atom in nine of ten, but about one magnetic run in fifty ended in another state."}, "notes": ["A learned potential took the relaxation's first steps, and DFT finished it. No distortion of lower symmetry was looked for, except any that an order of spins or orbitals brings, so the crystal may be unstable against one.", "The hull is built from a list of measured and predicted phases of these elements, in the same method. Most of those were relaxed by a learned potential and then loosely by DFT, which in a few left the potential's cell as it was.", "In our tests the cohesive energies of 22 transition metals missed by 0.4 eV per atom on average, and a compound carries its elements' errors in proportion.", "The states at the Fermi level are averaged over about 0.1 eV.", "Our list of phases has no other structure of this formula, so none was compared."], "structure": {"cell": {"a": 3.622, "c": 10.255}, "sites": [["Sr", "2a", 0, 0, 0], ["Ni", "4d", 0, 0.5, 0.25], ["B", "4e", 0, 0, 0.3608], ["N", "2b", 0, 0, 0.5]], "relaxed_in": "r²SCAN", "before_relaxation": {"source": "a calculated one, made by putting other elements into a structure from the Materials Project or the Crystallography Open Database and relaxing it with the learned potential PET-OMat", "space_group": "I4/mmm", "cell": {"a": 3.668, "c": 10.102}, "sites": [["Sr", "2a", 0, 0, 0], ["Ni", "4d", 0, 0.5, 0.25], ["B", "4e", 0, 0, 0.358], ["N", "2b", 0, 0, 0.5]]}}, "values": {"formation_energy_eV_per_atom": -0.619, "energy_above_hull_meV_per_atom": 100, "cohesive_energy_eV_per_atom": 5.33, "band_gap_eV": 0.0, "states_at_fermi_level_per_eV_per_atom": 0.53, "unenhanced_sommerfeld_coefficient_mJ_per_K2_per_mol_of_atoms": 1.25, "density_g_per_cm3": 5.94, "volume_Å3_per_atom": 11.21, "magnetic_order": "none", "dimensions_of_bonding": 3, "is_polar": false, "nearest_neighbours_Å": {"B–N": 1.43, "Ni–B": 2.14, "Sr–N": 2.56}, "neighbours": {"Sr": "4 N at 2.56 Å [SrN₄ square]", "Ni": "4 B at 2.14 Å and 4 Ni at 2.56 Å [NiB₄ tetrahedron, angles 106 to 116°]", "B": "1 N at 1.43 Å and 4 Ni at 2.14 Å", "N": "2 B at 1.43 Å (180° apart) and 4 Sr at 2.56 Å"}, "shortest_distances_of_other_pairs_Å": {"Sr–Ni": 3.14, "Sr–Sr": 3.62}, "lowest_mixture_of_other_formulas": [{"formula": "SrNi12B6", "space_group": "R-3m", "share_of_atoms": 0.528, "formation_energy_eV_per_atom": -0.351, "structure_is_from": "the Materials Project"}, {"formula": "Sr3B2N4", "space_group": "P2_12_12_1", "share_of_atoms": 0.375, "formation_energy_eV_per_atom": -1.288, "structure_is_from": "OQMD"}, {"formula": "SrB6", "space_group": "Pm-3m", "share_of_atoms": 0.097, "formation_energy_eV_per_atom": -0.527, "structure_is_from": "the Materials Project"}], "energy_above_that_mixture_meV_per_atom": 100}, "notes_on_the_results": {"notes": ["Through its 4 N, Sr shares edges with 4 Sr, and corners with 4 Sr (Sr–N–Sr 180°). That count leaves out Ni and B.", "The formation energy is relative to fcc Sr (ferromagnetic in r²SCAN, unlike the real metal; the moments lower that metal by about 8 meV per Sr atom), ferromagnetic fcc Ni, α-rhombohedral B and N₂ molecules.", "No lower state came from starting with parallel or opposed spins."]}, "run_times": {"relaxation_and_ground_state": ["r²SCAN single point, 11 runs: from 5 s (6 atoms, 512 k-points, light settings) to 19 s (12 atoms, 256 k-points, spin-polarised, light settings) on 4 vCPUs, summing to 2.1 min.", "r²SCAN relaxation, 2 runs (6 atoms): 16 s (1,600 k-points, 5 steps) and 19 s (576 k-points, 8 steps) on 4 vCPUs.", "r²SCAN single point with band energies (6 atoms, 800 k-points, bands at 284 k-points): 9 s on 4 vCPUs (AMD EPYC).", "Together these used 12 vCPU-minutes."]}}